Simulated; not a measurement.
{"formula": "Ta3V2W3", "space_group": "Immm", "property": "orbital make-up of the electronic states", "method": {"name": "r²SCAN, with Löwdin's projections of the states", "program": "our DFT code", "known_error": "In our tests on 61 crystals, our DFT code and VASP agreed within 0.05 eV on a centre and 1 point on a share nine times in ten, but another choice of orbitals often changes a share by 10 to 60% of itself, and typically moves a centre by 0.1 eV, or by 0.3 for an early metal's d and 0.7 for a metal's p."}, "notes": ["Our DFT code projects the states on free atoms' orbitals, made orthogonal by Löwdin's method, and our own script averages over energy, so counts and shares are approximate.", "A shell's centre is the mean energy of the middle 80% of its filled states, over all its element's atoms, and its marks are the means around their 10% and 90% points. Its count includes its share of the bonds, so a formally empty shell has one too.", "Energies are from the Fermi level, and states are counted down to −17 eV. A shell may have gaps between its marks, so its centre is a mean and needn't be a level. Weight in a distant band can pull a mark far out, and the centre too.", "Densities of states are of both spins, and are converged to about 5%, except beside narrow peaks and in dips. Those at the Fermi level are averaged over about 0.1 eV, so beside a steep edge they take in its tail.", "The rest of the states lies in shells that aren't named, such as most elements' outer s, or in no orbital, as between the atoms. Most metals' empty p shells aren't projected on, so their neighbours' counts and shares take in part of that weight.", "These states are calculated without spin–orbit coupling, which would split Ta 5d and W 5d."], "caution": "The crystal's structure or ground state is in some doubt; see the notes after the results.", "structure": {"cell": {"a": 3.196, "b": 4.544, "c": 17.685}, "sites": [["Ta", "2a", 0, 0, 0], ["Ta", "4j", 0.5, 0, 0.3715], ["V", "4i", 0, 0, 0.2462], ["W", "2c", 0.5, 0.5, 0], ["W", "4j", 0.5, 0, 0.1319]], "relaxed_in": "r²SCAN", "starting_structure": "a calculated one from the Alexandria database"}, "values": {"filled_shells": {"Ta 5d": {"electrons_per_atom": 4.0, "centre_eV": -2.17, "lower_mark_eV": -4.3, "upper_mark_eV": -0.5}, "V 3d": {"electrons_per_atom": 3.9, "centre_eV": -1.4, "lower_mark_eV": -3.3, "upper_mark_eV": -0.3}, "W 5d": {"electrons_per_atom": 5.1, "centre_eV": -2.1, "lower_mark_eV": -4.1, "upper_mark_eV": -0.6}}, "states_at_the_fermi_level_per_eV_per_atom": 0.79, "mean_states_per_eV_per_atom_in_ranges_from_the_fermi_level": {"−1.5 to 0 eV": 1.33, "−0.3 to 0 eV": 0.93, "0 to 0.3 eV": 0.73, "0 to 1.5 eV": 0.5}, "shares_at_the_fermi_level_percent": {"V 3d": 37, "W 5d": 25, "Ta 5d": 22, "the rest": 16}, "states_at_the_fermi_level_per_eV_per_atom_of_its_element": {"Ta 5d": 0.47, "V 3d": 1.16, "W 5d": 0.52}}, "ground_state": {"method": "r²SCAN", "program": "our DFT code", "energy_above_hull_meV_per_atom": 83, "magnetic_order": "antiferromagnetic", "kind_of_order_is_decided_in_this_method": false}, "notes_on_the_results": {"notes": ["Within 1.5 eV of the Fermi level the density of states, per eV and atom and averaged over about 0.1 eV, is highest (1.63) at −0.80 eV. It stays above half of that from −2.28 to −0.03 eV, which reaches beyond those 1.5 eV. Within 1.5 eV of the Fermi level it is lowest (0.31) at +0.75 eV.", "The remaining notes are on the crystal's structure and ground state.", "The magnetic order is undecided, since the lowest states are too close to rank with confidence. Only some starts reach its moments, and DFT often gives such a metal moments that the real one lacks, so this one's may not be real."]}, "run_times": {"this_property": ["Our DFT code, r²SCAN single point with density of states (16 atoms, 7×7×7 k-mesh, 13×13×13 k-mesh for the density of states, spin-polarised): 5.8 min on 16 vCPUs (AMD EPYC)."]}}